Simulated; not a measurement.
{"material": "amorphous Y₂O₃ on GaN", "family": "amorphous insulators on GaN and silicon carbide", "design": {"channel": "GaN", "host": "Y", "guest": null, "share": 0.1, "nitrogen": 0}, "what": "one cell of amorphous Y₂O₃", "formula": "Y40O60", "method": "Quenched from the melt with the learned potential PET-MAD, which also gave the vibrations, and relaxed with its cell in r²SCAN (our DFT code). The gap with vibrations is from one snapshot, so its difference from the gap at rest is noisy. A gap is at Γ. It passes over one filled level for every 20 anions, and up to as many empty ones that are spread over fewer than ten atoms. The optical permittivity is from r²SCAN in VASP.", "check_against_measurements": {"summary": "Barriers for holes were compared with 18 photoemission values from three groups, mostly of simple oxides on GaN. A change of insulator within one group's values was 0.63 eV off, against 1.03 eV for predicting no change, but among the metal oxides alone it was hardly better than predicting no change. Barriers for electrons failed the same check (1.6 eV off, no better than no change), and oxynitrides, the interface's own dipole and the other properties are unchecked.", "properties": {"barrier for holes": {"bar": "missed, with an error in a change of 0.63 eV, where 0.5 was allowed and predicting no change gives 1.03", "least_change_taken_as_resolved": "0.65 eV"}}, "failed": {"barrier for electrons": "an error in a change of 1.63 eV, against a bar of 0.50 and 1.60 for predicting no change"}}, "caveats": ["The hybrid's gaps of these glasses can miss those of real films by about 2 eV either way. Silica's is 9.9 eV against a measured 8.9 (Afanas'ev and Stesmans, 2000), and MgO's barriers on GaN are 2.3 eV for holes and 0.1 for electrons, against a measured 1.2 and 2.8 (Supardan and colleagues, 2019)."], "caution": "Some of these results are doubtful; see the notes after them.", "quench_ps": 13.8, "partly_crystallised": false, "density_g_cm3": 5.005, "optical_permittivity_zz": 3.794, "gap_ev": {"r2scan": 3.398, "hse06": 4.399, "dielectric_dependent_pbe0": 5.256, "dielectric_dependent_pbe0_with_vibrations": 5.252}, "cations": {"Y": {"anions_around": 6.2, "median_bond_angstrom": 2.286}}, "largest_force_left_ev_angstrom": 0.058, "structure_from_learned_potential": {"lattice_angstrom": [[11.52, 0.0, 0.0], [0.0, 11.52, 0.0], [0.0, 0.0, 11.52]], "sites_fractional": [["O", 0.4237, 0.582, 0.8468], ["Y", 0.6142, 0.2843, 0.2143], ["Y", 0.8222, 0.0278, 0.3665], ["Y", 0.132, 0.7895, 0.7414], ["O", 0.6322, 0.4005, 0.3674], ["O", 0.0904, 0.2733, 0.539], ["O", 0.2388, 0.3506, 0.7883], ["Y", 0.191, 0.0875, 0.2668], ["Y", 0.4571, 0.107, 0.4285], ["Y", 0.3838, 0.2235, 0.753], ["O", 0.8831, 0.3792, 0.4694], ["O", 0.2341, 0.77, 0.3779], ["Y", 0.7857, 0.6922, 0.5184], ["Y", 0.0205, 0.5016, 0.8671], ["O", 0.1642, 0.6053, 0.8116], ["O", 0.6938, 0.3142, 0.6764], ["O", 0.2045, 0.4946, 0.5448], ["O", 0.3147, 0.1259, 0.9065], ["Y", 0.8189, 0.7604, 0.2212], ["O", 0.7287, 0.8959, 0.9313], ["Y", 0.8393, 0.7285, 0.9326], ["Y", 0.7643, 0.4809, 0.7614], ["O", 0.1758, 0.2845, 0.3118], ["O", 0.7799, 0.1707, 0.2215], ["O", 0.4956, 0.4232, 0.1259], ["Y", 0.6507, 0.2033, 0.8548], ["O", 0.2549, 0.0822, 0.4563], ["Y", 0.0188, 0.4618, 0.5723], ["O", 0.9166, 0.1179, 0.5015], ["Y", 0.3365, 0.6158, 0.4511], ["O", 0.4612, 0.9441, 0.5337], ["O", 0.9969, 0.1218, 0.7431], ["Y", 0.8631, 0.2272, 0.6422], ["O", 0.446, 0.9134, 0.0268], ["O", 0.7288, 0.4304, 0.1576], ["O", 0.0146, 0.3516, 0.9836], ["O", 0.9761, 0.6191, 0.0173], ["Y", 0.8146, 0.4763, 0.3195], ["O", 0.428, 0.261, 0.5576], ["O", 0.0117, 0.0778, 0.2921], ["O", 0.5137, 0.8385, 0.7869], ["Y", 0.6097, 0.9705, 0.6592], ["Y", 0.2994, 0.5184, 0.7139], ["O", 0.6462, 0.0454, 0.4561], ["Y", 0.3256, 0.3607, 0.196], ["O", 0.9704, 0.6421, 0.5395], ["Y", 0.8523, 0.3087, 0.067], ["O", 0.2254, 0.4534, 0.0527], ["O", 0.9592, 0.6321, 0.2825], ["Y", 0.0933, 0.075, 0.5915], ["O", 0.9558, 0.3848, 0.2238], ["O", 0.3475, 0.4585, 0.3527], ["Y", 0.5694, 0.5853, 0.2188], ["O", 0.4496, 0.5331, 0.5898], ["O", 0.6935, 0.6871, 0.0935], ["O", 0.7135, 0.6456, 0.3468], ["O", 0.2148, 0.9441, 0.1448], ["O", 0.4681, 0.7091, 0.3332], ["O", 0.3001, 0.7201, 0.6253], ["Y", 0.0423, 0.7612, 0.4163], ["O", 0.2368, 0.9697, 0.7018], ["O", 0.644, 0.799, 0.5723], ["O", 0.4454, 0.6712, 0.0863], ["O", 0.5104, 0.0857, 0.7715], ["O", 0.7545, 0.0803, 0.7288], ["Y", 0.7356, 0.0221, 0.089], ["Y", 0.5692, 0.7813, 0.9691], ["Y", 0.2615, 0.3249, 0.4726], ["Y", 0.0638, 0.5336, 0.1551], ["O", 0.8667, 0.8393, 0.4009], ["Y", 0.9927, 0.2537, 0.3635], ["Y", 0.5798, 0.3992, 0.5449], ["O", 0.2574, 0.1982, 0.1152], ["Y", 0.4144, 0.0841, 0.0974], ["O", 0.501, 0.3303, 0.8452], ["Y", 0.0919, 0.8397, 0.0435], ["O", 0.2339, 0.8111, 0.9063], ["O", 0.9358, 0.3944, 0.7257], ["Y", 0.5567, 0.4731, 0.9512], ["Y", 0.2857, 0.8891, 0.5298], ["O", 0.1873, 0.6953, 0.1298], ["Y", 0.341, 0.8074, 0.2046], ["O", 0.4435, 0.2101, 0.2655], ["O", 0.5894, 0.1496, 0.0534], ["O", 0.0848, 0.8805, 0.56], ["O", 0.823, 0.1414, 0.9661], ["O", 0.6987, 0.9143, 0.2451], ["O", 0.8925, 0.6171, 0.7915], ["Y", 0.8863, 0.0119, 0.845], ["O", 0.9081, 0.8703, 0.0939], ["O", 0.7274, 0.3754, 0.9212], ["O", 0.9898, 0.8481, 0.8612], ["Y", 0.5402, 0.674, 0.6958], ["Y", 0.1854, 0.2715, 0.9559], ["Y", 0.2886, 0.6298, 0.9772], ["O", 0.4285, 0.9645, 0.2869], ["Y", 0.5748, 0.8637, 0.3867], ["O", 0.6544, 0.6266, 0.855], ["O", 0.6836, 0.5575, 0.6088], ["Y", 0.3626, 0.949, 0.8456]]}, "structure_after_r2scan": {"lattice_angstrom": [[11.532, -0.241, -0.306], [-0.241, 11.437, 0.335], [-0.306, 0.335, 11.383]], "sites_fractional": [["O", 0.437, 0.5915, 0.8639], ["Y", 0.5935, 0.2899, 0.2129], ["Y", 0.8182, 0.0396, 0.3608], ["Y", 0.0714, 0.7446, 0.7442], ["O", 0.6191, 0.4061, 0.3693], ["O", 0.1085, 0.2733, 0.5397], ["O", 0.2335, 0.3315, 0.7895], ["Y", 0.1743, 0.1031, 0.2504], ["Y", 0.4442, 0.1066, 0.4171], ["Y", 0.3762, 0.2092, 0.7381], ["O", 0.8909, 0.3785, 0.4785], ["O", 0.232, 0.776, 0.3874], ["Y", 0.7916, 0.6954, 0.5197], ["Y", 0.0466, 0.4668, 0.8961], ["O", 0.1743, 0.5874, 0.8038], ["O", 0.713, 0.3141, 0.6772], ["O", 0.2175, 0.4962, 0.5469], ["O", 0.3155, 0.1039, 0.9022], ["Y", 0.8099, 0.7641, 0.2246], ["O", 0.7485, 0.8844, 0.9756], ["Y", 0.8459, 0.7001, 0.9486], ["Y", 0.7877, 0.484, 0.7653], ["O", 0.172, 0.2906, 0.3021], ["O", 0.7516, 0.176, 0.22], ["O", 0.4728, 0.4389, 0.1148], ["Y", 0.6495, 0.2142, 0.8409], ["O", 0.2493, 0.0631, 0.4309], ["Y", 0.0354, 0.4649, 0.5795], ["O", 0.9237, 0.1184, 0.5064], ["Y", 0.3428, 0.6222, 0.4583], ["O", 0.4643, 0.9405, 0.5227], ["O", 0.0173, 0.1133, 0.7681], ["Y", 0.8746, 0.228, 0.6449], ["O", 0.4925, 0.9441, 0.0126], ["O", 0.7123, 0.4263, 0.1509], ["O", 0.008, 0.2928, 0.9735], ["O", 0.9283, 0.5306, 0.0195], ["Y", 0.8033, 0.4736, 0.3213], ["O", 0.4267, 0.257, 0.5449], ["O", 0.9935, 0.0943, 0.2771], ["O", 0.5324, 0.8415, 0.7854], ["Y", 0.6141, 0.977, 0.6499], ["Y", 0.3203, 0.5023, 0.7297], ["O", 0.6475, 0.0551, 0.4527], ["Y", 0.2966, 0.3716, 0.1688], ["O", 0.9853, 0.6533, 0.5708], ["Y", 0.8493, 0.3144, 0.0724], ["O", 0.1837, 0.4893, 0.0515], ["O", 0.9483, 0.6269, 0.321], ["Y", 0.1017, 0.0747, 0.6002], ["O", 0.947, 0.3962, 0.2325], ["O", 0.3429, 0.4801, 0.3302], ["Y", 0.546, 0.5846, 0.2315], ["O", 0.4562, 0.5227, 0.5936], ["O", 0.6822, 0.6716, 0.106], ["O", 0.7099, 0.6475, 0.3515], ["O", 0.2249, 0.9616, 0.1362], ["O", 0.4682, 0.7175, 0.3416], ["O", 0.3506, 0.7188, 0.6273], ["Y", 0.0437, 0.7686, 0.4264], ["O", 0.2771, 0.0298, 0.6804], ["O", 0.6594, 0.805, 0.5733], ["O", 0.4366, 0.7021, 0.0974], ["O", 0.5166, 0.0888, 0.7621], ["O", 0.762, 0.0796, 0.7303], ["Y", 0.6728, 0.0355, 0.0858], ["Y", 0.5769, 0.777, 0.9745], ["Y", 0.2725, 0.3403, 0.457], ["Y", 0.0422, 0.572, 0.1659], ["O", 0.8749, 0.8467, 0.4017], ["Y", 0.9965, 0.2622, 0.3688], ["Y", 0.5819, 0.3966, 0.5548], ["O", 0.2345, 0.207, 0.0863], ["Y", 0.3927, 0.0941, 0.087], ["O", 0.4999, 0.3482, 0.8073], ["Y", 0.1085, 0.8521, 0.0287], ["O", 0.2288, 0.8121, 0.89], ["O", 0.9525, 0.3913, 0.7313], ["Y", 0.5721, 0.4661, 0.9534], ["Y", 0.289, 0.8873, 0.5471], ["O", 0.1911, 0.7109, 0.1239], ["Y", 0.339, 0.8137, 0.2171], ["O", 0.4123, 0.2169, 0.2548], ["O", 0.5601, 0.189, 0.0451], ["O", 0.0964, 0.8754, 0.5855], ["O", 0.7911, 0.137, 0.9716], ["O", 0.7054, 0.918, 0.2434], ["O", 0.9272, 0.6227, 0.801], ["Y", 0.8707, 0.0103, 0.8694], ["O", 0.957, 0.7559, 0.1079], ["O", 0.7314, 0.3753, 0.9158], ["O", 0.9766, 0.848, 0.8714], ["Y", 0.5472, 0.6773, 0.6941], ["Y", 0.1482, 0.2022, 0.9058], ["Y", 0.2913, 0.6397, 0.9772], ["O", 0.449, 0.9727, 0.2688], ["Y", 0.5787, 0.8727, 0.3858], ["O", 0.6755, 0.624, 0.857], ["O", 0.6917, 0.5587, 0.6135], ["Y", 0.3784, 0.9436, 0.8372]]}, "notes_on_the_results": {"known_limit": "Against 12 measured cases on GaN and SiC, ten of this method's conduction edges were within about 0.8 eV, as often high as low. MgO's was about 3 eV too low, and that of an oxide of Al and Ti 1.5 eV too high. So a change in the barrier for electrons between insulators was no better than predicting none. "}, "run_times": ["r²SCAN and HSE06 on the channel's crystal in our DFT code (4 atoms): 11 s on 16 vCPUs (Intel Xeon).", "melt, quench and vibrations of the glass with PET-MAD, 6 runs (100 atoms): 794 to 1,457 s each on 4 vCPUs (AMD EPYC, Intel Xeon).", "r²SCAN relaxation of the glass in our DFT code, 6 runs (100 atoms): 71 to 793 s each on 16 vCPUs (AMD EPYC, Intel Xeon).", "levels of the glass in our DFT code, once with HSE06 and twice with dielectric-dependent PBE0, 6 runs (100 atoms): 268 to 374 s each on 16 vCPUs (AMD EPYC, Intel Xeon).", "melt and quench of the insulator on the channel with PET-MAD, 10 runs (282 atoms): 665 to 1,709 s each on 16 vCPUs (AMD EPYC, Intel Xeon).", "r²SCAN relaxation of the stack in our DFT code, 10 runs (372 atoms): 448 to 939 s each on 16 vCPUs (AMD EPYC, Intel Xeon)."]}